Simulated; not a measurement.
{"formula": "Ag2Te", "space_group": "P-3m1", "property": "band gap under pressure", "method": {"name": "r²SCAN+rVV10, from cells of slightly less and more volume with the shape and atoms relaxed, at 0 K", "program": "dft", "known_error": "In our tests of r²SCAN on nine mostly stiff crystals without moments, the gap's dE/d ln V was on average 1.0 eV from the measured one and its dE/dP 7 meV per GPa, though a soft crystal's error per GPa can be many times that."}, "notes": ["Its molecules, chains or layers are only weakly bound to one another, so the modulus, and any slope per GPa, is rough.", "The remaining notes are on the crystal's structure and ground state.", "r²SCAN+rVV10 puts Cu's and Ag's filled d levels too high, so such a compound's gap is typically 0.6 to 1.1 eV too narrow, and can close.", "With spin–orbit coupling a gap in r²SCAN+rVV10 is usually too narrow, so it needn't be nearer the real one than the gap without."], "caution": "Some of these results are doubtful; see the notes after them.", "structure": {"cell": {"a": 4.694, "c": 7.403}, "sites": [["Ag", "2c", 0, 0, 0.2078], ["Ag", "2d", "1/3", "2/3", 0.0799], ["Te", "2d", "1/3", "2/3", 0.6963]], "relaxed_in": "r²SCAN+rVV10", "starting_structure": "a calculated one from the Alexandria database"}, "values": {"gap_slope_with_pressure_meV_per_GPa": -25.7, "gap_slope_with_log_volume_eV": 0.83, "least_direct_gap_slope_with_log_volume_eV": 0.83, "hydrostatic_bulk_modulus_GPa": 32.3}, "measured": ["Measured on Ag2Te (monoclinic beta-Ag2Te, P21/c): bulk modulus 66.48 GPa (powder, 300 K, high-pressure XRD)."], "ground_state": {"method": "r²SCAN+rVV10", "program": "dft", "energy_above_hull_meV_per_atom": 15, "band_gap_eV": 0.11, "band_gap_with_spin_orbit_eV": 0.0, "magnetic_order": "none"}, "notes_on_the_results": {"notes": ["With 1% less and more volume (steps of 0.01 in ln V), and the shape and atoms relaxed, the pressure changes by +0.34 and −0.31 GPa, which is a bulk modulus of 32.3 GPa. Each 1% of volume changes a by 0.12% and c by 0.76%.", "The r²SCAN+rVV10 gap changes by −8 meV when squeezed and by +9 meV when stretched, so dE/d ln V is 0.83 eV and dE/dP is −25.7 meV per GPa.", "The gap stays direct, so the least direct gap has nearly the same slope.", "A slope of under 1 eV in the volume is within the method's error, so even its sign is unsure.", "Spin–orbit coupling closes the gap in r²SCAN+rVV10, so these values, which leave it out, may be far off.", "The remaining notes are on the crystal's structure and ground state.", "The crystal's relaxation began in space group C2/m with 6 atoms in the primitive cell, and ended within 0.03 Å of the higher symmetry of space group P-3m1.", "The crystal lies 15 meV per atom above another structure of this formula, a measured one (COD 2001429) in space group P2_1/c."]}, "run_times": {"this_property": ["r²SCAN+rVV10 relaxation in a fixed cell, 9 runs (6 atoms, 300 k-points): from 7 s (2 steps) to 15 s (4 steps) on 16 vCPUs, summing to 83 s.", "r²SCAN+rVV10 single point with band energies, 3 runs (6 atoms): from 6 s (180 k-points, bands at 216 k-points) to 9 s (300 k-points, bands at 390 k-points) on 16 vCPUs (AMD EPYC), summing to 22 s.", "Together these used 28 vCPU-minutes."]}}